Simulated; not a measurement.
{"formula": "C7H5NO5Sr", "space_group": "P-1", "property": "Bader charges", "method": {"name": "r²SCAN+rVV10, with Bader's analysis of the density", "program": "our DFT code", "known_error": "In our tests on over 100 crystals, our DFT code's and VASP's mean charges of an element differed by 0.01 e in the median, and by about 0.3 e at most, in perchlorates, where our DFT code's match a calculation with all the electrons."}, "notes": ["Sites are numbered by element in the order of the structure's list, and are given only where an element's atoms differ by 0.05 e or more.", "A Bader charge is not an oxidation state: in a salt it's usually smaller, and in an alloy it also counts how the atoms share the space.", "Our own script averages the atoms' charges, and gives any maximum of the density on a bond between two like atoms of a non-metal or metalloid to those atoms.", "The remaining notes are on the crystal's structure and ground state.", "The gap in r²SCAN+rVV10 is typically 20 to 30% too narrow, by our tests."], "values": {"mean_charges_e": {"Sr": 1.71, "C": 0.65, "O": -1.29, "N": -1.33, "H": 0.31}, "charges_of_unlike_sites_e": {"C1": 1.77, "C2": 0.52, "C3": -0.02, "C4": -0.03, "C5": 0.57, "C6": -0.02, "C7": 1.75, "H1": 0.09, "H2": 0.11, "H3": 0.08, "H4": 0.62, "H5": 0.64}, "mean_basin_volumes_Å3": {"Sr": 17.1, "C": 7.8, "O": 16.4, "N": 14.2, "H": 4.1}}, "structure": {"cell": {"a": 6.377, "b": 6.771, "c": 9.953, "alpha": 94.79, "beta": 92.14, "gamma": 118.1}, "sites": [["Sr", "2i", 0.1872, 0.3731, 0.1173], ["C", "2i", 0.0859, 0.8248, 0.1953], ["C", "2i", 0.1693, 0.8041, 0.3348], ["C", "2i", 0.1934, 0.9584, 0.4428], ["C", "2i", 0.2449, 0.925, 0.5726], ["C", "2i", 0.2754, 0.6069, 0.474], ["C", "2i", 0.2863, 0.7446, 0.5895], ["C", "2i", 0.35, 0.7045, 0.7279], ["O", "2i", 0.0493, 0.9884, 0.181], ["O", "2i", 0.0533, 0.6724, 0.1026], ["O", "2i", 0.298, 0.7976, 0.8282], ["O", "2i", 0.4577, 0.2565, 0.9651], ["O", "2i", 0.4516, 0.586, 0.735], ["N", "2i", 0.213, 0.6311, 0.3497], ["H", "2i", 0.1687, 0.1004, 0.4225], ["H", "2i", 0.2548, 0.0372, 0.6598], ["H", "2i", 0.3155, 0.4697, 0.4838], ["H", "2i", 0.377, 0.1166, 0.9048], ["H", "2i", 0.4472, 0.7714, 0.9645]], "relaxed_in": "r²SCAN+rVV10", "starting_structure": "a measured one from the Crystallography Open Database"}, "ground_state": {"method": "r²SCAN+rVV10", "program": "our DFT code", "energy_above_hull_meV_per_atom": 161, "magnetic_order": "none"}, "run_times": {"this_property": ["Our DFT code, r²SCAN+rVV10 single point with Bader charges (38 atoms, 120 k-points): 38 s on 16 vCPUs (AMD EPYC)."]}}